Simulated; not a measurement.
{"formula": "Fe2Al", "space_group": "I4_1/amd", "property": "magnetocrystalline anisotropy and orbital moments", "method": {"name": "r²SCAN with spin–orbit coupling, in the projected form, by second variation, summed by tetrahedra, without the spins' canting", "program": "dft", "known_error": "On 20 ferromagnetic metals in our tests, given their measured structures and orders, it had the measured easy direction for 16 and the anisotropy constant within a factor of two for 10, but another order can reverse its sign. r²SCAN has no unique form for spins that can tilt. On 60 random magnets with small cells, in the DFT code but with smearing, older PAW data and coarser k-meshes, the spin–orbit part in its multicollinear form, which we trust less, differed from the projected form's by a median of 21%, and had the other sign for 6."}, "notes": ["The anisotropy is for 0 K, and includes the dipolar energy. We haven't tested the orbital moments against measurements.", "An element's sites are numbered as they come in the structure.", "The remaining notes are on the crystal's structure and ground state.", "r²SCAN puts the magnetic metals Cr, Fe and Co too low in energy beside many of their compounds, so one that has been made can seem unstable, most of all where that element is among its competing phases.", "r²SCAN can give a metal moments that are too large, or that the real one lacks, and can choose the wrong order."], "values": {"anisotropy_constant_MJ_per_m3": -0.6, "anisotropy_energy_meV_per_magnetic_atom": -0.071, "easy_plane_at_right_angles_to": "c", "direction_is_clear_of_the_k_point_error": true, "field_that_turns_it_out_of_the_plane_T": 0.98, "spin_magnetisation_T": 1.55, "orbital_moments_μB": {"spins along c": {"Fe1": 0.058, "Fe2": 0.056, "Al": -0.003}, "spins along a": {"Fe1": 0.057, "Fe2": 0.059, "Al": -0.002}}}, "structure": {"origin_choice": 2, "cell": {"a": 3.633, "c": 22.664}, "sites": [["Fe", "8e", 0, 0.25, 0.1253], ["Fe", "8e", 0, 0.25, 0.2915], ["Al", "8e", 0, 0.25, 0.7941]], "relaxed_in": "r²SCAN", "starting_structure": "a calculated one from the Alexandria database"}, "ground_state": {"method": "r²SCAN", "program": "dft", "energy_above_hull_meV_per_atom": 48, "magnetic_order": "ferromagnetic"}, "notes_on_the_results": {"notes": ["Spin–orbit coupling is added to the collinear state by second variation. In r²SCAN the spin moments within atomic spheres are Fe1 2.72, Fe2 2.58, Al −0.13 μB.", "The spins lie in the plane at right angles to c. Along c they cost 0.071 meV per magnetic atom more, so K = −0.60 MJ/m³, to within about 0.03 from the k-points and how they are summed.", "In meV per magnetic atom, the energy along a less that along c is made of −0.063 from spin–orbit coupling in second variation with smearing, −0.006 from removing the smearing and −0.001 from the dipolar fields between the atoms (without a sample's shape). Half the change in each element's spin–orbit energy is Fe −0.064, Al +0.001. That splits what two elements cause together equally between them, and would add up to the first part if second order were exact.", "Orbital moments are means over a site's atoms, projected on orthogonalised (Löwdin) atomic orbitals, in second variation, and positive where parallel to the atom's spin.", "As a magnet it has no easy axis, and so no magnetic hardness.", "The dipolar part is summed over the spin density of the run without spin–orbit coupling. It leaves out each atom's field on itself, taking an atom to be all the points that lie nearest to it. With touching spheres as the atoms, it would be −0.002 meV per magnetic atom, in place of −0.001.", "In its projected form, r²SCAN sees the spin density only along the direction that is being tested, so a tilt of the spins away from that direction has no exchange field. Symmetry lets the spins cant when they lie along some of these directions. The projected form leaves out the energy of that canting, which can exceed the whole anisotropy, and reverse its sign.", "The finest k-mesh has 2,304 points. The directions' energies are summed on it by tetrahedra, which have no smearing but converge more slowly with the k-mesh. The density, the spin and orbital moments and the elements' shares have a Gaussian smearing of 0.1 eV. The PAW data and the cutoff, of 561 eV, are the defaults of the DFT code.", "The remaining notes are on the crystal's structure and ground state.", "The crystal lies 48 meV per atom above another structure of this formula, one from Alexandria in space group P-3m1."]}, "run_times": {"this_property": ["r²SCAN single point (12 atoms, 288 k-points, spin-polarised): 25 s on 4 vCPUs (Intel Xeon).", "NumPy and SciPy, dipolar sum over the spin density: 8 s on 4 vCPUs (Intel Xeon).", "r²SCAN single point with force-theorem magnetic anisotropy, continued from the converged state (12 atoms, 288 k-points, 2,304-point k-mesh for the non-self-consistent bands, spin-polarised): 3.9 min on 4 vCPUs (Intel Xeon).", "Together these used 18 vCPU-minutes."]}}